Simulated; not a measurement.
{"formula": "YScMg2", "space_group": "P4/mmm", "property": "plasma frequency and Fermi velocity", "method": {"name": "r²SCAN", "program": "The DFT code and BoltzTraP2 26.3.1", "known_error": "In our tests on 28 metals, its plasma frequencies missed the measured ones by 13% in the median and were mostly too high, most of all in the magnets Fe and FeSn, at 1.7 and 2.6 times the measured."}, "notes": ["BoltzTraP2 interpolated the bands from 476 irreducible k-points. The sums over the Fermi surface are at 300 K, without spin–orbit coupling. The plasma frequency is Drude's, unscreened. All electrons are taken to have one mean free path λ, which isn't calculated. Correlations that make electrons heavier are left out.", "These are the figures of the magnetic order that is given, and can change much with that order."], "caution": "The crystal's structure or ground state is in some doubt; see the notes after the results.", "structure": {"cell": {"a": 3.7, "c": 7.458}, "sites": [["Y", "1a", 0, 0, 0], ["Sc", "1b", 0, 0, 0.5], ["Mg", "2h", 0.5, 0.5, 0.2699]], "relaxed_in": "r²SCAN", "starting_structure": "a calculated one from the Alexandria database"}, "values": {"plasma_frequency_eV": 3.75, "rms_fermi_velocity_1e5_m_per_s": 3.78, "resistivity_times_mean_free_path_1e-16_ohm_m2": 14.5, "lowest_plasma_frequency_eV": 3.58, "highest_plasma_frequency_eV": 3.84, "resistivity_times_mean_free_path_along_best_axis_1e-16_ohm_m2": 14.2, "resistivity_times_mean_free_path_along_worst_axis_1e-16_ohm_m2": 15.1, "spin_polarisation_of_current_percent": -12}, "ground_state": {"method": "r²SCAN", "program": "dft", "energy_above_hull_meV_per_atom": 12, "magnetic_order": "ferromagnetic", "kind_of_order_is_decided_in_this_method": false}, "notes_on_the_results": {"notes": ["The plasma frequency is 3.84 eV in the ab plane and 3.58 along c, with a root mean square of 3.75.", "The resistivity times λ is 14.2 × 10⁻¹⁶ Ω m² in the ab plane and 15.1 along c, with a harmonic mean of 14.5.", "The mean plasma frequency is 2.49 eV for the majority spin and 2.81 eV for the minority spin, which add in squares. In these sums the two spins have 0.44 and 0.53 states per eV and atom, with root-mean-square velocities of 3.72 and 3.82 × 10⁵ m/s. With one relaxation time, the current's spin polarisation is 12%, in favour of the minority spin.", "The remaining notes are on the crystal's structure and ground state.", "The magnetic order is undecided, since the lowest states are too close to rank with confidence. DFT often gives a metal weak moments that the real one lacks, so this one's may not be real."]}, "run_times": {"this_property": ["r²SCAN single point with band energies, 5 runs (4 atoms, 2,400 k-points, spin-polarised): from 19 s (bands at 320 k-points) to 31 s (bands at 195 k-points) on 16 vCPUs (AMD EPYC), summing to 2.1 min.", "BoltzTraP2, band interpolation and Boltzmann transport, 3 runs (4 atoms, 10 bands): from 5 s (90 irreducible k-points) to 9 s (476 irreducible k-points) on 4 vCPUs (AMD EPYC), summing to 19 s.", "Together these used 36 vCPU-minutes."]}}